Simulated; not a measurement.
{"formula": "TmAg2In", "space_group": "Fm-3m", "property": "Bader charges", "method": {"name": "r²SCAN, with Bader's analysis of the density", "program": "our DFT code", "known_error": "In our tests on ten compounds of lanthanides with 4f in the core, our DFT code's charge on the lanthanide was 0.03 to 0.08 e higher than VASP's, and no other element's differed by more."}, "notes": ["A Bader charge is not an oxidation state: in a salt it's usually smaller, and in an alloy it also counts how the atoms share the space.", "Our own script averages the atoms' charges, and gives any maximum of the density on a bond between two like atoms of a non-metal or metalloid to those atoms.", "Electrons between the atoms, as in an electride, count as an atom's unless the density has a maximum there.", "The remaining notes are on the crystal's structure and ground state.", "Tm is calculated as trivalent, with its 4f electrons held in the core, so their moment and levels are left out. Its PAW file is pslibrary's, regenerated with an added f projector that was set by agreement with VASP."], "values": {"mean_charges_e": {"Tm": 1.59, "Ag": -0.76, "In": -0.07}, "mean_basin_volumes_Å3": {"Tm": 15.6, "Ag": 22.0, "In": 21.8}}, "structure": {"cell": {"a": 6.877}, "sites": [["Tm", "4a", 0, 0, 0], ["Ag", "8c", 0.25, 0.25, 0.25], ["In", "4b", 0.5, 0.5, 0.5]], "relaxed_in": "r²SCAN", "starting_structure": "a measured one from the Crystallography Open Database"}, "ground_state": {"method": "r²SCAN", "program": "our DFT code", "energy_above_hull_meV_per_atom": 0, "magnetic_order_without_4f_moments": "none"}, "run_times": {"this_property": ["Our DFT code, r²SCAN single point with Bader charges (4 atoms, 14×14×14 k-mesh): 12 s on 4 vCPUs (AMD EPYC)."]}}